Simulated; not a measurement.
{"formula": "NaTiSbO5", "space_group": "C2/c", "property": "Mössbauer parameters", "of": {"nucleus": "121Sb"}, "method": {"name": "r²SCAN", "program": "dft", "known_error": "In our tests its isomer shifts missed 16 measured ones by 0.5 mm/s on average, and its quadrupole couplings missed 83 measured ones of various elements, three of them Sb's, by 10% in the median."}, "notes": ["The parameters are for atoms at rest. Velocities are for the γ ray of 37.13 keV. The coupling is eQVzz, for the ground level's tabulated quadrupole moment Q of −543 mb (Stone, IAEA, INDC(NDS)-0833, 2021).", "The isomer shift is against InSb, from the density at the nucleus by a straight line that is fitted to the measured shifts of 16 sites. In our tests that line put InSb itself at +0.47 mm/s, and not at zero. How well it ranks similar crystals hasn't been tested.", "Spin–orbit coupling is left out, which can move the gradients at and beside Sb. In our tests it moved some heavy elements' by next to nothing, and Bi's in Bi₂Se₃ by over half.", "The remaining notes are on the crystal's structure and ground state.", "In a wide-gap oxide of Ti, V, Nb, Ta, Mo or W, the gap in r²SCAN is typically 0 to 15% below the measured edge of absorption, by our tests."], "values": {"sites": {"Sb": {"isomer_shift_mm_per_s": 8.81, "quadrupole_coupling_mm_per_s": 2.15, "Vzz_1e21_V_per_m2": -4.9, "asymmetry": 0.25, "Vzz_axis": "towards a neighbouring O"}}}, "structure": {"cell": {"a": 6.829, "b": 9.169, "c": 7.288, "beta": 113.37}, "sites": [["Na", "4e", 0, 0.3285, 0.25], ["Ti", "4e", 0, 0.6827, 0.25], ["Sb", "4a", 0, 0, 0], ["O", "4e", 0, 0.0772, 0.25], ["O", "8f", 0.1041, 0.1965, 0.6131], ["O", "8f", 0.1996, 0.4378, 0.9206]], "relaxed_in": "r²SCAN", "starting_structure": "a calculated one from the Alexandria database"}, "ground_state": {"method": "r²SCAN", "program": "dft", "energy_above_hull_meV_per_atom": 25, "magnetic_order": "none"}, "notes_on_the_results": {"notes": ["By Löwdin's projections, Sb's valence shell holds 0.95 s and 1.75 p electrons, of which the p orbital along the axis of Vzz holds 0.58 electrons, and the two across it 0.59 each on average. These counts move charge from anions to cations, so they compare only between sites with like neighbours, and to about 0.03 electron. In our tests an imbalance of under 0.2 electron followed the gradient poorly. In a few test crystals an s electron was worth about −19 mm/s of shift, and a p electron +1."]}, "run_times": {"this_property": ["r²SCAN single point with electric field gradients (16 atoms, 192 k-points): 7 s on 16 vCPUs (Intel Xeon).", "r²SCAN single point (16 atoms, 192 k-points): 12 s on 16 vCPUs (Intel Xeon).", "Together these used 5.1 vCPU-minutes."]}}